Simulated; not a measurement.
{"formula": "YCu2Te3", "space_group": "C2/m", "property": "Bader charges", "method": {"name": "r²SCAN+rVV10, with Bader's analysis of the density", "program": "our DFT code", "known_error": "In our tests on over 100 crystals, our DFT code's and VASP's mean charges of an element differed by 0.01 e in the median, and by about 0.3 e at most, in perchlorates, where our DFT code's match a calculation with all the electrons."}, "notes": ["Sites are numbered by element in the order of the structure's list, and are given only where an element's atoms differ by 0.05 e or more.", "A Bader charge is not an oxidation state: in a salt it's usually smaller, and in an alloy it also counts how the atoms share the space.", "Our own script averages the atoms' charges, and gives any maximum of the density on a bond between two like atoms of a non-metal or metalloid to those atoms.", "Electrons between the atoms, as in an electride, count as an atom's unless the density has a maximum there.", "The values leave out spin–orbit coupling."], "values": {"mean_charges_e": {"Y": 1.76, "Cu": 0.14, "Te": -0.68}, "charges_of_unlike_sites_e": {"Te1": -0.44, "Te2": -0.86, "Te3": -0.76}, "mean_basin_volumes_Å3": {"Y": 15.8, "Cu": 15.5, "Te": 38.0}}, "structure": {"cell": {"a": 21.337, "b": 4.074, "c": 7.522, "beta": 100.24}, "sites": [["Y", "4i", 0.1524, 0, 0.0268], ["Cu", "4i", 0.2112, 0, 0.416], ["Cu", "4i", 0.4504, 0, 0.8563], ["Te", "4i", 0.0883, 0, 0.3523], ["Te", "4i", 0.2486, 0, 0.7596], ["Te", "4i", 0.4308, 0, 0.1879]], "relaxed_in": "r²SCAN+rVV10", "starting_structure": "a calculated one from the Alexandria database"}, "ground_state": {"method": "r²SCAN+rVV10", "program": "our DFT code", "energy_above_hull_meV_per_atom": 59, "magnetic_order": "none"}, "run_times": {"this_property": ["Our DFT code, r²SCAN+rVV10 single point with Bader charges (12 atoms, 288 k-points): 29 s on 16 vCPUs (AMD EPYC)."]}}